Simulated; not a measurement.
{"formula": "RbMnNpBr6", "space_group": "P-31c", "property": "Mössbauer parameters", "of": {"nucleus": "237Np"}, "method": {"name": "r²SCAN", "program": "dft", "known_error": "In our tests its isomer shifts missed 6 measured ones by 6 mm/s on average, of a range of 92."}, "notes": ["The parameters are for atoms at rest. They are calculated with harder PAW data than usual. Velocities are for the γ ray of 59.54 keV. They are calculated without the U, on the structure and in the magnetic order that r²SCAN+U gave. The coupling is eQVzz, for the ground level's tabulated quadrupole moment Q of +3886 mb (Stone, IAEA, INDC(NDS)-0833, 2021).", "The isomer shift is against NpAl₂, from the density at the nucleus by a straight line that is fitted to the measured shifts of 6 sites. So few sites, of which only one is in a metal, make the known error itself unsure. The one of Np(VI) was missed by 16 mm/s when it was left out of the fit. We haven't compared this nucleus's calculated couplings with measured ones.", "Spin–orbit coupling is left out, which can move the gradients at and beside Np. In our tests it moved some heavy elements' by next to nothing, and Bi's in Bi₂Se₃ by over half.", "The gradients are those of the magnetic state, whose order, uneven filling of the orbitals or slight distortion can give a site a gradient or an asymmetry that the structure's symmetry forbids.", "The remaining notes are on the crystal's structure and ground state.", "The ground state's moments on neptunium are the spins alone, without the orbital moments that spin–orbit coupling brings. The real moments on neptunium, and their order, may be quite different, or they may vanish.", "In our tests on five chlorides and bromides, the gap in r²SCAN with a U was up to 1.5 eV too narrow.", "With spin–orbit coupling a gap in r²SCAN+U is usually too narrow, so it needn't be nearer the real one than the gap without.", "r²SCAN+U can choose the wrong magnetic order, or give one to a crystal that really has none."], "caution": "The crystal's structure or ground state is in some doubt; see the notes after the results.", "structure": {"cell": {"a": 7.325, "c": 14.896}, "sites": [["Rb", "2b", 0, 0, 0], ["Mn", "2c", "1/3", "2/3", 0.25], ["Np", "2d", "2/3", "1/3", 0.25], ["Br", "12i", 0.0209, 0.3793, 0.1433]], "relaxed_in": "r²SCAN+U (U = 1.7 eV on Mn and 1 eV on Np)", "starting_structure": "a calculated one from the Alexandria database"}, "values": {"sites": {"Np": {"isomer_shift_mm_per_s": 28, "quadrupole_coupling_mm_per_s": null}}}, "ground_state": {"method": "r²SCAN+U", "program": "dft", "energy_above_hull_meV_per_atom": 37, "magnetic_order": "antiferromagnetic", "kind_of_order_is_decided_in_this_method": false}, "notes_on_the_results": {"notes": ["At Np the calculation gives a quadrupole coupling eQVzz of +19.74 mm/s, from Vzz = +10.1 along c and η = 0, with Vzz in 10²¹ V/m².", "No quadrupole coupling is given as a value, since the f shell may be partly filled, and this calculation can't be relied on for which of its orbitals are filled.", "No hyperfine field is given, since at Np it usually comes mostly from the 5f electrons' orbital moment, which needs spin–orbit coupling.", "The remaining notes are on the crystal's structure and ground state.", "The magnetic order is undecided, since the lowest states are too close to rank with confidence.", "The electrons with a U may settle in several states, and this is the lowest that a search found in this cell."]}, "run_times": {"this_property": ["r²SCAN single point (18 atoms, 32 k-points, spin-polarised): 2.1 min on 4 vCPUs (Intel Xeon).", "r²SCAN single point (18 atoms, 75 k-points, spin-polarised): 61 s on 16 vCPUs (Intel Xeon).", "r²SCAN single point with electric field gradients (18 atoms, 75 k-points, spin-polarised, 800 eV cutoff): 4.0 min on 16 vCPUs (Intel Xeon).", "Together these used 89 vCPU-minutes."]}}